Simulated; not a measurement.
{"formula": "Pd2ZnAl4", "space_group": "P4/mmm", "property": "orbital make-up of the electronic states", "method": {"name": "r²SCAN, with Löwdin's projections of the states", "program": "our DFT code", "known_error": "In our tests on 61 crystals, our DFT code and VASP agreed within 0.05 eV on a centre and 1 point on a share nine times in ten, but another choice of orbitals often changes a share by 10 to 60% of itself, and typically moves a centre by 0.1 eV, or by 0.3 for an early metal's d and 0.7 for a metal's p."}, "notes": ["Our DFT code projects the states on free atoms' orbitals, made orthogonal by Löwdin's method, and our own script averages over energy, so counts and shares are approximate.", "A shell's centre is the mean energy of the middle 80% of its filled states, over all its element's atoms, and its marks are the means around their 10% and 90% points. Its count includes its share of the bonds, so a formally empty shell has one too.", "In our tests against measurement (in arXiv:1505.05245 and arXiv:2007.11150), r²SCAN put the d states of Zn and Cd 1.6 to 3.2 eV too high.", "Energies are from the Fermi level, and states are counted down to −12 eV, or −17 for Zn 3d and Al 3p. A shell may have gaps between its marks, so its centre is a mean and needn't be a level. Weight in a distant band can pull a mark far out, and the centre too.", "Densities of states are of both spins, and are converged to about 5%, except beside narrow peaks and in dips. Those at the Fermi level are averaged over about 0.1 eV, so beside a steep edge they take in its tail.", "The rest of the states lies in shells that aren't named, such as most elements' outer s, or in no orbital, as between the atoms. Most metals' empty p shells aren't projected on, so their neighbours' counts and shares take in part of that weight."], "values": {"filled_shells": {"Pd 4d": {"electrons_per_atom": 9.3, "centre_eV": -4.48, "lower_mark_eV": -6.0, "upper_mark_eV": -2.8}, "Zn 3d": {"electrons_per_atom": 9.9, "centre_eV": -8.39, "lower_mark_eV": -8.6, "upper_mark_eV": -7.8}, "Al 3p": {"electrons_per_atom": 2.3, "centre_eV": -3.99, "lower_mark_eV": -8.3, "upper_mark_eV": -0.8}}, "states_at_the_fermi_level_per_eV_per_atom": 0.24, "mean_states_per_eV_per_atom_in_ranges_from_the_fermi_level": {"−1.5 to 0 eV": 0.3, "−0.3 to 0 eV": 0.25, "0 to 0.3 eV": 0.23, "0 to 1.5 eV": 0.23}, "shares_at_the_fermi_level_percent": {"Al 3p": 62, "Pd 4d": 12, "Zn 3d": 1, "the rest": 25}, "states_at_the_fermi_level_per_eV_per_atom_of_its_element": {"Pd 4d": 0.1, "Zn 3d": 0.011, "Al 3p": 0.26}}, "structure": {"cell": {"a": 4.119, "c": 6.406}, "sites": [["Pd", "1a", 0, 0, 0], ["Pd", "1d", 0.5, 0.5, 0.5], ["Zn", "1b", 0, 0, 0.5], ["Al", "4i", 0, 0.5, 0.2303]], "relaxed_in": "r²SCAN", "starting_structure": "a calculated one from the Alexandria database"}, "ground_state": {"method": "r²SCAN", "program": "our DFT code", "energy_above_hull_meV_per_atom": 60, "magnetic_order": "none"}, "notes_on_the_results": {"notes": ["Within 1.5 eV of the Fermi level the density of states, per eV and atom and averaged over about 0.1 eV, is highest (0.37) at the lower end of that range. Within 1.5 eV of the Fermi level it is lowest (0.20) at +0.55 eV."]}, "run_times": {"this_property": ["Our DFT code, r²SCAN single point with density of states (7 atoms, 486 k-points, 2,560-point k-mesh for the density of states): 23 s on 4 vCPUs (AMD EPYC)."]}}